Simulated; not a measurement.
{"material": "In(101) on ReB₂(10−10) (rhenium diboride structure)", "family": "metal films on borides", "design": {"metal": "In(101)", "substrate": "ReB2(10-10)"}, "interface": "In(101) on ReB₂(10−10) (rhenium diboride structure)", "metal_structure": "body-centred tetragonal", "model": "A clean film on a clean face, at 0 K. It is strained to a common cell with at least six of its atoms to a layer, and never to a smaller one or a multiple of that, even where the two lattices match, so it usually meets the face at many different sites. The work of adhesion is the work to part them, or twice the metal's surface energy if that is less. The contact angle follows from it by the Young–Dupré equation.", "method": "r²SCAN+rVV10 with PAW at 450 eV, in the DFT code. The learned potential PET-MAD searched for the face's reconstruction and the film's placing, and DFT relaxed the lowest that it found, with the ceramic's lower half held and the film's outer layers rigid. There is no dipole correction. Each material's crystal and surface energy, and an insulator's band edges, were calculated once beforehand, and aren't among this design's timed runs.", "check_against_measurements": {"summary": "The work of adhesion was compared with published wetting, mostly read at second hand (Samsonov 1973, Passerone 2006 and 2007, and others). Nearly all is of liquid drops, whose works were divided by 0.78, the median ratio of the liquids' measured tensions to the calculated surface energies. On 18 pairs, changes were 1.21 J/m² off, against 1.36 for predicting none. All 18 were calculated to wet fully, though 13 were measured at over 90°, perhaps on oxidised faces. Each value is then twice the metal's surface energy, whatever the substrate. With one disputed pair, Cu on TiB₂, the method is no better than predicting no change. The height is unchecked. Those pairs are all on TiB₂, ZrB₂ and HfB₂, so the other borides are unchecked, as are films of Sb, Bi and compounds.", "properties": {"work of adhesion": {"bar": "missed, with an error in a change of 1.21 J/m² where at most 0.45 was allowed, and 55% of signs right where 80% were needed", "least_change_taken_as_resolved": "1.3 J/m²"}}}, "work_of_adhesion_J_per_m2": 1.03, "work_to_part_J_per_m2": 2.53, "work_to_part_before_sides_relax_J_per_m2": 2.79, "work_to_part_by_PET_MAD_J_per_m2": 1.98, "given_back_as_sides_relax_J_per_m2": {"film": 0.13, "ceramic": 0.13}, "contact_angle_degrees": 0, "metal_surface_energy_J_per_m2": 0.52, "ceramic_surface_energy_mean_of_both_faces_J_per_m2": 3.74, "first_layer_above_highest_ceramic_atom_angstrom": 2.17, "first_layer_to_nearest_ceramic_atom": {"In–Re": {"least_angstrom": 2.83, "mean_angstrom": 2.95, "film_atoms": 9, "film_atoms_near_the_least": 9, "near_means_within_angstrom": 0.35}, "In–B": {"least_angstrom": 2.56, "mean_angstrom": 2.85, "film_atoms": 9, "film_atoms_near_the_least": 6, "near_means_within_angstrom": 0.35}}, "in_the_top_angstrom_of_a_cell_of_the_bare_face": "2 Re and 4 B", "area_angstrom2": 86.4, "film_principal_strains": [0.0266, -0.0153], "angle_as_laid_between_film_shortest_in_plane_bond_and_face_shortest_repeat_degrees": 90.0, "k_mesh": [5, 2, 1], "crystals": ["ReB₂ is indexed in P63/mmc, with a = 2.897 Å, c = 7.457 Å, as DFT relaxed it. It started from the Crystallography Open Database's entry 2310090, which PET-MAD relaxed first."], "structure_relaxed_by_PET_MAD": {"cell_angstrom": [[-5.794, 0.0, 0.0], [-2.897, -14.914, 0.0], [0.0, 0.0, 29.6]], "elements": ["Re", "Re", "Re", "Re", "B", "B", "B", "B", "B", "B", "B", "B", "Re", "Re", "Re", "Re", "B", "B", "B", "B", "B", "B", "B", "B", "Re", "Re", "Re", "Re", "B", "B", "B", "B", "B", "B", "B", "B", "Re", "Re", "Re", "Re", "B", "B", "B", "B", "B", "B", "B", "B", "Re", "Re", "Re", "Re", "B", "B", "B", "B", "B", "B", "B", "B", "Re", "Re", "Re", "Re", "B", "B", "B", "B", "B", "B", "B", "B", "Re", "Re", "Re", "Re", "B", "B", "B", "B", "B", "B", "B", "B", "Re", "Re", "Re", "Re", "B", "B", "B", "B", "B", "B", "B", "B", "In", "In", "In", "In", "In", "In", "In", "In", "In", "In", "In", "In", "In", "In", "In", "In", "In", "In", "In", "In", "In", "In", "In", "In", "In", "In", "In", "In", "In", "In", "In", "In", "In", "In", "In", "In"], "positions_angstrom": [[-5.793, -5.593, 5.502], [-2.896, -5.593, 5.502], [-5.793, -13.05, 5.502], [-2.896, -13.05, 5.502], [-5.793, -3.385, 5.5], [-2.896, -3.385, 5.5], [-5.793, -10.842, 5.5], [-2.896, -10.842, 5.5], [-5.793, -0.344, 5.502], [-2.896, -0.344, 5.502], [-5.793, -7.801, 5.502], [-2.896, -7.801, 5.502], [-4.345, -1.865, 6.213], [-1.448, -1.865, 6.213], [-4.345, -9.322, 6.213], [-7.242, -9.322, 6.213], [-4.345, -4.083, 6.113], [-1.447, -4.083, 6.113], [-4.345, -11.54, 6.113], [-7.242, -11.54, 6.113], [-4.345, -7.103, 6.113], [-1.447, -7.103, 6.113], [-4.345, -14.56, 6.113], [-7.242, -14.56, 6.113], [-4.346, -5.593, 7.865], [-1.448, -5.593, 7.865], [-4.346, -13.05, 7.865], [-7.243, -13.05, 7.865], [-4.346, -3.378, 7.872], [-1.448, -3.378, 7.872], [-4.346, -10.835, 7.872], [-7.243, -10.835, 7.872], [-4.346, -0.35, 7.872], [-1.448, -0.35, 7.872], [-4.346, -7.807, 7.872], [-7.243, -7.807, 7.872], [-5.794, -1.864, 8.704], [-2.897, -1.864, 8.704], [-5.794, -9.321, 8.704], [-2.897, -9.321, 8.704], [-5.794, -4.087, 8.704], [-2.897, -4.087, 8.704], [-5.794, -11.544, 8.704], [-2.897, -11.544, 8.704], [-5.794, -7.098, 8.704], [-2.897, -7.098, 8.704], [-5.794, -14.555, 8.704], [-2.897, -14.555, 8.704], [-5.795, -5.595, 10.399], [-2.893, -5.595, 10.399], [-5.794, -13.052, 10.409], [-2.897, -13.052, 10.409], [-5.793, -3.369, 10.38], [-2.898, -3.368, 10.381], [-5.793, -10.827, 10.386], [-2.898, -10.827, 10.385], [-5.793, -0.36, 10.386], [-2.898, -0.36, 10.384], [-5.792, -7.818, 10.38], [-2.898, -7.818, 10.381], [-4.344, -1.868, 11.23], [-1.448, -1.865, 11.215], [-4.344, -9.323, 11.23], [-7.242, -9.326, 11.215], [-4.346, -4.076, 11.209], [-1.448, -4.077, 11.205], [-4.344, -11.532, 11.221], [-7.244, -11.535, 11.218], [-4.346, -7.112, 11.21], [-1.448, -7.111, 11.205], [-4.346, -14.566, 11.218], [-7.241, -14.57, 11.222], [-4.346, -5.597, 12.886], [-1.447, -5.596, 12.895], [-4.333, -13.04, 12.901], [-7.23, -13.067, 12.902], [-4.345, -3.368, 12.906], [-1.448, -3.365, 12.874], [-4.338, -10.808, 12.926], [-7.245, -10.831, 12.907], [-4.338, -0.383, 12.926], [-1.452, -0.362, 12.906], [-4.345, -7.824, 12.907], [-7.242, -7.826, 12.875], [-5.806, -1.88, 13.701], [-2.881, -1.887, 13.7], [-5.805, -9.315, 13.703], [-2.88, -9.307, 13.698], [-5.786, -4.079, 13.619], [-2.906, -4.082, 13.615], [-5.79, -11.521, 13.618], [-2.896, -11.526, 13.657], [-5.786, -7.115, 13.62], [-2.905, -7.113, 13.614], [-5.793, -14.583, 13.658], [-2.893, -14.589, 13.619], [-10.115, -8.993, 16.088], [-7.236, -7.37, 15.694], [-10.141, -5.595, 15.712], [-9.716, -12.566, 15.782], [-7.191, -10.523, 15.9], [-10.087, -15.586, 15.897], [-12.613, -13.543, 15.778], [-7.234, -3.828, 15.694], [-13.01, -17.129, 16.088], [-7.321, -7.24, 18.672], [-4.42, -5.636, 18.655], [-7.326, -4.014, 18.671], [-7.346, -10.608, 18.809], [-10.244, -8.902, 18.907], [-7.375, -13.972, 18.685], [-10.276, -12.209, 18.697], [-7.348, -17.281, 18.903], [-10.24, -15.568, 18.808], [-9.52, -7.283, 21.4], [-6.623, -5.626, 21.4], [-9.52, -3.969, 21.4], [-9.52, -10.597, 21.4], [-6.623, -8.94, 21.4], [-9.52, -13.911, 21.4], [-6.623, -12.254, 21.4], [-9.52, -17.226, 21.4], [-6.623, -15.568, 21.4], [-8.367, -8.94, 24.1], [-5.47, -7.283, 24.1], [-8.367, -5.626, 24.1], [-8.367, -12.254, 24.1], [-11.264, -10.597, 24.1], [-8.367, -15.568, 24.1], [-11.264, -13.911, 24.1], [-5.47, -3.969, 24.1], [-11.264, -17.226, 24.1]]}, "structure_relaxed_by_DFT": {"cell_angstrom": [[-5.794, 0.0, 0.0], [-2.897, -14.914, 0.0], [0.0, 0.0, 29.6]], "elements": ["Re", "Re", "Re", "Re", "B", "B", "B", "B", "B", "B", "B", "B", "Re", "Re", "Re", "Re", "B", "B", "B", "B", "B", "B", "B", "B", "Re", "Re", "Re", "Re", "B", "B", "B", "B", "B", "B", "B", "B", "Re", "Re", "Re", "Re", "B", "B", "B", "B", "B", "B", "B", "B", "Re", "Re", "Re", "Re", "B", "B", "B", "B", "B", "B", "B", "B", "Re", "Re", "Re", "Re", "B", "B", "B", "B", "B", "B", "B", "B", "Re", "Re", "Re", "Re", "B", "B", "B", "B", "B", "B", "B", "B", "Re", "Re", "Re", "Re", "B", "B", "B", "B", "B", "B", "B", "B", "In", "In", "In", "In", "In", "In", "In", "In", "In", "In", "In", "In", "In", "In", "In", "In", "In", "In", "In", "In", "In", "In", "In", "In", "In", "In", "In", "In", "In", "In", "In", "In", "In", "In", "In", "In"], "positions_angstrom": [[-5.793, -5.593, 5.502], [-2.896, -5.593, 5.502], [-5.793, -13.05, 5.502], [-2.896, -13.05, 5.502], [-5.793, -3.385, 5.5], [-2.896, -3.385, 5.5], [-5.793, -10.842, 5.5], [-2.896, -10.842, 5.5], [-5.793, -0.344, 5.502], [-2.896, -0.344, 5.502], [-5.793, -7.801, 5.502], [-2.896, -7.801, 5.502], [-4.345, -1.865, 6.213], [-1.448, -1.865, 6.213], [-4.345, -9.322, 6.213], [-7.242, -9.322, 6.213], [-4.345, -4.083, 6.113], [-1.447, -4.083, 6.113], [-4.345, -11.54, 6.113], [-7.242, -11.54, 6.113], [-4.345, -7.103, 6.113], [-1.447, -7.103, 6.113], [-4.345, -14.56, 6.113], [-7.242, -14.56, 6.113], [-4.346, -5.593, 7.865], [-1.448, -5.593, 7.865], [-4.346, -13.05, 7.865], [-7.243, -13.05, 7.865], [-4.346, -3.378, 7.872], [-1.448, -3.378, 7.872], [-4.346, -10.835, 7.872], [-7.243, -10.835, 7.872], [-4.346, -0.35, 7.872], [-1.448, -0.35, 7.872], [-4.346, -7.807, 7.872], [-7.243, -7.807, 7.872], [-5.794, -1.864, 8.704], [-2.897, -1.864, 8.704], [-5.794, -9.321, 8.704], [-2.897, -9.321, 8.704], [-5.794, -4.087, 8.704], [-2.897, -4.087, 8.704], [-5.794, -11.544, 8.704], [-2.897, -11.544, 8.704], [-5.794, -7.098, 8.704], [-2.897, -7.098, 8.704], [-5.794, -14.555, 8.704], [-2.897, -14.555, 8.704], [-5.794, -5.593, 10.413], [-2.896, -5.593, 10.412], [-5.794, -13.05, 10.416], [-2.897, -13.049, 10.416], [-5.791, -3.365, 10.379], [-2.899, -3.365, 10.379], [-5.792, -10.826, 10.384], [-2.899, -10.826, 10.384], [-5.792, -0.359, 10.384], [-2.899, -0.36, 10.384], [-5.791, -7.82, 10.379], [-2.899, -7.82, 10.38], [-4.345, -1.865, 11.24], [-1.448, -1.862, 11.22], [-4.346, -9.321, 11.24], [-7.242, -9.324, 11.22], [-4.345, -4.076, 11.215], [-1.447, -4.078, 11.199], [-4.345, -11.535, 11.223], [-7.243, -11.539, 11.219], [-4.346, -7.11, 11.215], [-1.448, -7.108, 11.199], [-4.346, -14.561, 11.219], [-7.243, -14.564, 11.223], [-4.346, -5.593, 12.892], [-1.447, -5.593, 12.894], [-4.341, -13.032, 12.902], [-7.238, -13.067, 12.903], [-4.347, -3.365, 12.926], [-1.445, -3.359, 12.872], [-4.344, -10.803, 12.931], [-7.245, -10.832, 12.915], [-4.344, -0.383, 12.931], [-1.45, -0.353, 12.915], [-4.346, -7.821, 12.926], [-7.24, -7.826, 12.874], [-5.809, -1.874, 13.677], [-2.879, -1.881, 13.676], [-5.81, -9.312, 13.678], [-2.88, -9.304, 13.677], [-5.792, -4.082, 13.618], [-2.896, -4.081, 13.604], [-5.789, -11.531, 13.643], [-2.902, -11.531, 13.649], [-5.793, -7.104, 13.616], [-2.897, -7.104, 13.608], [-5.8, -14.569, 13.652], [-2.893, -14.57, 13.642], [-10.122, -8.895, 16.079], [-7.237, -7.384, 15.708], [-10.166, -5.587, 15.754], [-9.982, -12.448, 15.806], [-7.204, -10.621, 15.86], [-10.094, -15.485, 15.862], [-12.882, -13.664, 15.807], [-7.246, -3.806, 15.707], [-13.022, -17.227, 16.075], [-7.343, -7.232, 18.702], [-4.419, -5.626, 18.752], [-7.334, -4.02, 18.698], [-7.364, -10.58, 18.79], [-10.288, -8.932, 18.908], [-7.378, -13.934, 18.775], [-10.274, -12.224, 18.776], [-7.38, -17.226, 18.906], [-10.245, -15.59, 18.791], [-9.503, -7.286, 21.441], [-6.606, -5.629, 21.441], [-9.503, -3.972, 21.441], [-9.503, -10.6, 21.441], [-6.606, -8.943, 21.441], [-9.503, -13.914, 21.441], [-6.606, -12.257, 21.441], [-9.503, -17.228, 21.441], [-6.606, -15.571, 21.441], [-8.349, -8.943, 24.14], [-5.452, -7.286, 24.14], [-8.349, -5.629, 24.14], [-8.349, -12.257, 24.14], [-11.247, -10.6, 24.14], [-8.349, -15.571, 24.14], [-11.247, -13.914, 24.14], [-5.452, -3.972, 24.14], [-11.247, -17.228, 24.14]]}, "work_of_adhesion_is_capped": "The calculated work to part is larger than the metal's own work of cohesion, so the work of adhesion is the latter. The work to part is the interface's, and a margin of under about 0.1 J/m² doesn't settle which would break first.", "notes_on_the_results": {"warnings": ["Relaxed from where they part, the two sides would give 2.62 J/m². The work to part is less, since a side lies lower when it's relaxed as it was first made."]}, "run_times": ["search of a film's placings with PET-MAD (132 atoms): 74 s on 16 vCPUs (AMD EPYC).", "r²SCAN+rVV10 relaxation of a slab, 5 runs (36 to 132 atoms): 51 to 422 s each on 16 vCPUs (Intel Xeon)."]}